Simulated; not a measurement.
{"formula": "BaMgRhIn3", "space_group": "Pmma", "property": "plasma frequency and Fermi velocity", "method": {"name": "r²SCAN", "program": "The DFT code and BoltzTraP2 26.3.1", "known_error": "In our tests on 28 metals, its plasma frequencies missed the measured ones by 13% in the median and were mostly too high, most of all in the magnets Fe and FeSn, at 1.7 and 2.6 times the measured."}, "notes": ["BoltzTraP2 interpolated the bands from 822 irreducible k-points. The sums over the Fermi surface are at 300 K, without spin–orbit coupling. The plasma frequency is Drude's, unscreened. All electrons are taken to have one mean free path λ, which isn't calculated. Correlations that make electrons heavier are left out."], "values": {"plasma_frequency_eV": 3.84, "rms_fermi_velocity_1e5_m_per_s": 5.01, "resistivity_times_mean_free_path_1e-16_ohm_m2": 18.1, "lowest_plasma_frequency_eV": 3.21, "highest_plasma_frequency_eV": 4.14, "resistivity_times_mean_free_path_along_best_axis_1e-16_ohm_m2": 16.3, "resistivity_times_mean_free_path_along_worst_axis_1e-16_ohm_m2": 22.8}, "structure": {"cell": {"a": 8.594, "b": 4.379, "c": 8.027}, "sites": [["Ba", "2e", 0.25, 0, 0.4048], ["Mg", "2a", 0, 0, 0], ["Rh", "2e", 0.25, 0, 0.8183], ["In", "2f", 0.25, 0.5, 0.0538], ["In", "4j", 0.0656, 0.5, 0.7224]], "relaxed_in": "r²SCAN", "starting_structure": "a calculated one, made by putting other elements into a structure from the Materials Project or the Crystallography Open Database and relaxing it with the learned potential PET-OMat"}, "ground_state": {"method": "r²SCAN", "program": "dft", "energy_above_hull_meV_per_atom": 42, "magnetic_order": "none"}, "notes_on_the_results": {"notes": ["The plasma frequency is 4.14 eV along a, 4.10 along b and 3.21 along c, with a root mean square of 3.84. On their own k-mesh, these sums have 0.57 states per eV and atom at the Fermi level.", "The resistivity times λ is 16.3 × 10⁻¹⁶ Ω m² along a, 16.4 along b and 22.8 along c, with a harmonic mean of 18.1."]}, "run_times": {"this_property": ["r²SCAN single point with band energies, 7 runs (12 atoms, 160 k-points): from 14 s (bands at 60 k-points) to 37 s (bands at 822 k-points) on 16 vCPUs (AMD EPYC), summing to 2.6 min.", "BoltzTraP2, band interpolation and Boltzmann transport, 4 runs (12 atoms): from 5 s (8 bands, 60 irreducible k-points) to 12 s (9 bands, 822 irreducible k-points) on 4 vCPUs (AMD EPYC), summing to 29 s.", "Together these used 43 vCPU-minutes."]}}